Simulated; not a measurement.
{"formula": "Pt9InGa2", "space_group": "P4/mmm", "property": "electric field gradients and quadrupole couplings", "method": {"name": "r²SCAN", "program": "dft", "known_error": "These runs use's own PAW data, which differ from the ground state's."}, "notes": ["The gradients are for atoms at rest. Vzz is the tensor's principal value of largest size. A coupling is the size of eQVzz/h, for the isotope's tabulated quadrupole moment Q (Stone, IAEA, INDC(NDS)-0833, 2021). A site's number counts its element's sites in the structure's order.", "Spin–orbit coupling is left out, which can move the gradients at and beside Pt and In. In our tests it moved some heavy elements' by next to nothing, and Bi's in Bi₂Se₃ by over half."], "caution": "Some of these results are doubtful; see the notes after them.", "values": {"sites": {"Pt1": {"Vzz_1e21_V_per_m2": -12.1, "asymmetry": 0.0, "Vzz_axis": "along c"}, "Pt2": {"Vzz_1e21_V_per_m2": -13.4, "asymmetry": 0.01, "Vzz_axis": "at right angles to c"}, "Pt3": {"Vzz_1e21_V_per_m2": -12.6, "asymmetry": 0.0, "Vzz_axis": "along c"}, "Pt4": {"Vzz_1e21_V_per_m2": -11.8, "asymmetry": 0.02, "Vzz_axis": "at right angles to c"}, "In": {"Vzz_1e21_V_per_m2": 1.71, "asymmetry": 0.0, "isotope": "115In", "quadrupole_coupling_size_MHz": 31.8, "highest_NQR_line_MHz": 5.31}, "Ga": {"Vzz_1e21_V_per_m2": -0.43, "asymmetry": 0.0, "isotope": "69Ga", "quadrupole_coupling_size_MHz": 1.77, "highest_NQR_line_MHz": 0.887}}}, "structure": {"cell": {"a": 3.947, "c": 11.822}, "sites": [["Pt", "1a", 0, 0, 0], ["Pt", "2e", 0, 0.5, 0.5], ["Pt", "2g", 0, 0, 0.3375], ["Pt", "4i", 0, 0.5, 0.175], ["In", "1c", 0.5, 0.5, 0], ["Ga", "2h", 0.5, 0.5, 0.3355]], "relaxed_in": "r²SCAN", "starting_structure": "a calculated one from the Alexandria database"}, "ground_state": {"method": "r²SCAN", "program": "dft", "energy_above_hull_meV_per_atom": 17, "magnetic_order": "none"}, "notes_on_the_results": {"notes": ["By Löwdin's projections in the DFT code, Pt1's d orbitals hold 9.04 electrons, and dxy + dx²−y² − (dxz + dyz)/2 − dz² is +0.06, with z along the axis of Vzz; Pt2's d orbitals hold 8.94 electrons, and dxy + dx²−y² − (dxz + dyz)/2 − dz² is +0.06, with z along the axis of Vzz; Pt3's d orbitals hold 8.93 electrons, and dxy + dx²−y² − (dxz + dyz)/2 − dz² is +0.06, with z along the axis of Vzz. These counts move charge from anions to cations, so they compare only between sites with like neighbours, and to about 0.03 electron. A positive imbalance makes Vzz more positive, but uneven p orbitals, which aren't counted, often outweigh it.", "The gradient at Pt1, Pt2, Pt3 and Pt4 is what is left of large parts that cancel.", "At In and Ga, a coarser mesh of k-points may change the gradient by up to a quarter, or by 0.04 × 10²¹ V/m² where it is small.", "We haven't compared a gradient at Pt1, Pt2, Pt3 and Pt4 with measurement, so the known error doesn't cover it."]}, "run_times": {"this_property": ["r²SCAN single point with electric field gradients (12 atoms, 1,014 k-points): 87 s on 4 vCPUs (Intel Xeon).", "r²SCAN single point with electric field gradients on a coarser k-mesh as a check (12 atoms, 486 k-points): 77 s on 4 vCPUs (Intel Xeon).", "r²SCAN single point (12 atoms, 486 k-points): 58 s on 4 vCPUs (Intel Xeon).", "Together these used 15 vCPU-minutes."]}}